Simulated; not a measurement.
{"material": "amorphous SiO₂/largely crystalline HfO₂ with an oxide layer of 75% Sn and 25% Tc", "family": "dipole layers between amorphous silica and largely crystalline hafnia", "design": {"dopant": "Tc", "codopant": "Sn", "share": 75}, "added_cations_1e14_per_cm2": {"Sn": 5.44, "Tc": 1.81}, "method": "Learned potentials made this structure. NEP89 quenched the two films, and PET-MAD relaxed them, and then, with every mass set to 25 u, melted the middle of the stack at 5000 K, held it at 3200 K for 4.5 ps, cooled it to 1400 K in 9 ps and then to 100 K, and relaxed it. r²SCAN at 500 eV (PAW, Γ point, dipole correction) then relaxed it for up to 12 steps, towards 0.12 eV/Å. Atoms tagged 0 stayed where the potentials put them, and those tagged 2 moved as one body. The undoped stacks' and crystalline oxides' values were calculated beforehand in the DFT code, with the same PAW files. A threshold shift is the vacuum step of a blank, which is the same stack with a layer of HfO₂, less this stack's. In trials with Tc alone, no chain of bonds joined the silica to the hafnia in 8 of 11 cells. The shift of such a cell is that of two separate faces with the oxide between them, and not of a bonded gate stack.", "check_against_measurements": "This method missed its check: for six elements, differences between mean shifts were 0.32 V off, where 0.25 was allowed and predicting no change gives 0.44. That supports a large change's direction, and not its size. The other quantities are unchecked. No measured shift was compared for Sn. No measured shift was compared for Tc.", "limits": "There is no silicon channel, gate metal or fixed charge, and the layer was put at the interface by hand. The potentials have no explicit long-range electrostatics. PET-MAD's energies favour large dipoles more than r²SCAN's do, so it probably exaggerates differences between layers. The slab's free faces can set its gap. The melt's height is fixed by an assumed volume for each oxide, which the added thickness mostly repeats.", "note": "This is one small glass. Its step scatters from glass to glass by 0.6 to 1.2 V, depending on the layer, so only the mean of many is a prediction. A state's shares are as the DFT code divides it among the atoms, and another division would give other shares.", "zero_of_the_shifts": "The blank only adds HfO₂ to HfO₂, which should shift nothing, yet its vacuum step lies 0.26 ± 0.05 V from that of the stack with no layer, for an unknown cause. So the zero of these shifts is unsure by about that much, and those from the blank were mostly more negative than the measured ones.", "threshold_shift_of_all_cells_V": {"mean": 0.016, "standard_error": 0.079, "cells": 110, "mean_from_the_stack_with_no_layer": 0.303}, "r2SCAN": {"vacuum_step_hafnia_less_silica_eV": -2.548, "slab_gap_eV": 2.156, "highest_filled_state_shares": {"O": 0.96, "Si": 0.03, "Hf": 0.01, "Sn": 0.01, "Tc": 0.0}, "lowest_empty_state_shares": {"O": 0.48, "Si": 0.0, "Hf": 0.02, "Sn": 0.02, "Tc": 0.48}, "threshold_shift_V": 0.771, "largest_force_left_eV_per_angstrom": 0.079, "dopants": {"Sn": {"effective_coordination_number": 4.52, "oxygen_bond_angstrom": 2.0, "share_of_its_oxygens_on_Si": 0.36, "share_of_its_oxygens_on_Hf": 0.52}, "Tc": {"effective_coordination_number": 3.88, "oxygen_bond_angstrom": 1.718, "share_of_its_oxygens_on_Si": 0.0, "share_of_its_oxygens_on_Hf": 0.38}}, "Si_O_Si_bridges": 42, "oxygens_on_one_Si": 12, "O_O_bonds": 0}, "structure_from_the_learned_potentials": {"cell_angstrom": [10.5, 10.5, 31.0], "elements": "O O Si O Si Si Si O O O O Si O O O O O O O Si O Si O Si O Si Si O O Si O Si O O O O O Si O O Si O Si Si O O Si O O O O Si Si O O O Si O Si O O O O O O O O Si O Si Si O O O O O Hf O O Hf Hf Hf O O Hf O O O O O Hf O O Hf Hf Hf Hf O O O O O Hf O Hf O O O Hf O O O O O O O Hf Hf Hf Hf Hf O Hf Hf O O O O O O Hf O O Hf O O O Hf O O Hf O O O O Sn O Sn Sn O O O Sn O O O O O O O Sn O O O Tc Tc Sn O O O O", "tags": "101011100100100101101010100100100100001110111010000001001110011101100010112121111111211222211212121111211221211222221111112121111111211112211111111111111111111111111111111", "positions_angstrom": [[3.42, 1.287, 10.248], [4.858, 1.587, 7.91], [4.935, 6.824, 9.758], [4.294, 5.002, 6.988], [10.42, 3.093, 12.176], [2.787, 3.798, 12.898], [1.194, 9.507, 13.275], [9.667, 4.363, 6.393], [8.791, 8.791, 8.536], [1.346, 3.895, 12.047], [9.619, 6.216, 8.056], [8.195, 3.984, 7.014], [4.276, 5.627, 10.597], [8.882, 0.385, 5.442], [7.023, 5.058, 6.657], [6.074, 8.546, 13.311], [2.601, 3.229, 6.177], [2.735, 2.265, 13.451], [6.556, 3.925, 10.737], [2.325, 1.642, 6.278], [2.377, 6.254, 19.118], [7.65, 1.052, 6.287], [1.244, 7.966, 13.756], [9.894, 7.629, 8.792], [5.23, 10.409, 15.101], [5.708, 5.776, 7.245], [1.197, 8.036, 6.517], [9.971, 6.275, 12.764], [0.794, 8.129, 8.114], [0.125, 5.529, 6.962], [6.041, 5.933, 12.397], [8.999, 10.402, 8.542], [2.305, 1.253, 7.881], [3.092, 7.912, 20.948], [0.942, 1.291, 5.535], [7.701, 0.554, 7.839], [5.988, 5.991, 8.833], [3.509, 1.893, 8.788], [8.009, 7.778, 11.898], [4.936, 6.317, 15.212], [5.331, 4.746, 11.484], [0.524, 9.231, 5.664], [6.424, 7.522, 12.132], [0.694, 0.088, 16.215], [9.828, 3.304, 13.694], [8.339, 3.732, 8.61], [0.036, 6.935, 14.164], [3.242, 3.494, 8.797], [4.696, 9.592, 7.354], [5.389, 7.23, 6.584], [7.774, 2.646, 6.234], [4.857, 0.524, 6.652], [4.173, 8.086, 7.261], [8.421, 5.697, 10.528], [3.883, 7.493, 8.755], [3.593, 0.827, 5.669], [8.105, 4.157, 10.202], [10.451, 9.54, 12.211], [9.191, 6.786, 11.443], [1.544, 5.079, 7.622], [6.196, 0.616, 5.754], [0.159, 1.511, 11.928], [4.266, 3.684, 12.103], [10.184, 7.472, 10.369], [0.556, 6.672, 5.896], [9.161, 0.288, 10.12], [0.813, 5.919, 15.129], [10.387, 0.167, 6.022], [2.803, 8.039, 6.4], [2.924, 4.26, 7.392], [9.573, 0.305, 11.702], [10.269, 0.291, 7.632], [2.617, 2.752, 22.833], [8.53, 0.887, 22.694], [6.12, 4.431, 23.735], [7.275, 6.462, 17.0], [1.845, 6.178, 24.712], [5.078, 6.174, 22.282], [5.05, 2.697, 22.284], [1.581, 6.19, 21.012], [6.775, 6.195, 19.113], [8.972, 8.127, 16.899], [2.097, 0.617, 16.87], [8.51, 7.936, 22.747], [9.53, 0.929, 24.489], [8.286, 7.747, 18.944], [4.867, 0.967, 20.291], [6.119, 0.931, 23.742], [8.316, 2.679, 24.836], [3.175, 7.929, 24.673], [7.008, 6.183, 23.116], [7.561, 9.596, 21.098], [2.757, 2.647, 19.116], [1.846, 9.675, 24.715], [4.096, 7.897, 22.812], [7.009, 2.68, 23.117], [1.702, 2.848, 20.908], [8.314, 6.173, 24.832], [7.6, 6.178, 21.075], [3.051, 4.543, 16.884], [7.354, 0.799, 19.111], [8.211, 4.613, 18.972], [9.532, 4.429, 24.477], [5.838, 4.017, 16.396], [3.343, 0.851, 18.333], [3.171, 0.927, 24.663], [0.094, 2.671, 23.773], [5.569, 7.873, 19.754], [7.009, 9.681, 23.12], [8.519, 4.374, 22.719], [2.617, 6.192, 22.865], [8.314, 9.675, 24.842], [0.093, 6.176, 23.776], [0.093, 9.675, 23.785], [6.118, 7.931, 23.744], [0.806, 4.424, 25.549], [4.104, 4.452, 22.827], [4.014, 0.956, 22.718], [3.652, 7.836, 18.523], [9.227, 4.393, 20.74], [6.212, 0.347, 16.646], [7.514, 2.654, 21.024], [9.531, 7.929, 24.485], [9.173, 7.906, 20.776], [3.173, 4.431, 24.661], [10.102, 6.191, 20.274], [10.18, 2.28, 20.697], [2.66, 9.619, 22.868], [0.588, 3.812, 16.503], [0.202, 3.964, 19.04], [3.6, 4.632, 18.732], [5.092, 9.667, 22.131], [0.805, 0.929, 25.558], [8.836, 0.853, 20.659], [8.558, 3.631, 16.596], [10.147, 9.86, 20.373], [0.08, 9.281, 16.98], [1.844, 2.676, 24.71], [0.804, 7.923, 25.557], [9.974, 6.119, 17.382], [1.709, 9.505, 20.965], [0.609, 7.923, 21.599], [7.293, 1.367, 15.105], [3.083, 4.498, 20.904], [0.855, 10.39, 14.608], [6.547, 10.472, 13.547], [5.647, 7.893, 10.73], [9.022, 2.279, 15.105], [6.11, 2.418, 19.526], [10.061, 1.256, 16.391], [4.874, 6.189, 18.196], [2.985, 7.587, 16.715], [2.742, 5.969, 15.566], [2.541, 9.622, 19.131], [5.498, 0.899, 12.221], [2.588, 9.906, 12.594], [3.023, 5.034, 13.862], [5.544, 4.271, 19.504], [0.645, 4.447, 21.624], [7.372, 5.175, 14.503], [3.581, 1.024, 12.172], [2.35, 0.929, 21.22], [9.248, 3.411, 11.086], [9.316, 7.606, 15.006], [6.341, 5.493, 15.783], [9.922, 4.42, 17.528], [5.927, 9.777, 19.908], [8.33, 0.491, 12.739], [5.153, 1.828, 17.769], [7.582, 9.46, 16.719], [4.896, 9.772, 18.052]]}, "structure_after_r2SCAN": {"cell_angstrom": [10.5, 10.5, 31.0], "elements": "O O Si O Si Si Si O O O O Si O O O O O O O Si O Si O Si O Si Si O O Si O Si O O O O O Si O O Si O Si Si O O Si O O O O Si Si O O O Si O Si O O O O O O O O Si O Si Si O O O O O Hf O O Hf Hf Hf O O Hf O O O O O Hf O O Hf Hf Hf Hf O O O O O Hf O Hf O O O Hf O O O O O O O Hf Hf Hf Hf Hf O Hf Hf O O O O O O Hf O O Hf O O O Hf O O Hf O O O O Sn O Sn Sn O O O Sn O O O O O O O Sn O O O Tc Tc Sn O O O O", "tags": "101011100100100101101010100100100100001110111010000001001110011101100010112121111111211222211212121111211221211222221111112121111111211112211111111111111111111111111111111", "positions_angstrom": [[3.426, 1.237, 10.229], [4.858, 1.587, 7.91], [4.916, 6.791, 9.754], [4.294, 5.002, 6.988], [10.452, 3.0, 12.097], [2.831, 3.597, 12.758], [1.247, 9.226, 13.124], [9.667, 4.363, 6.393], [8.791, 8.791, 8.536], [1.388, 3.761, 11.95], [9.619, 6.216, 8.056], [8.195, 3.984, 7.014], [4.272, 5.568, 10.573], [8.882, 0.385, 5.442], [7.023, 5.058, 6.657], [6.126, 8.339, 13.351], [2.601, 3.229, 6.177], [2.787, 2.071, 13.335], [6.557, 3.81, 10.68], [2.325, 1.642, 6.278], [2.377, 5.735, 18.958], [7.65, 1.052, 6.287], [1.232, 7.667, 13.519], [9.894, 7.629, 8.792], [5.081, 10.157, 15.016], [5.708, 5.776, 7.245], [1.197, 8.036, 6.517], [9.95, 5.993, 12.632], [0.794, 8.129, 8.114], [0.125, 5.529, 6.962], [6.07, 5.794, 12.342], [8.999, 10.402, 8.542], [2.305, 1.253, 7.881], [3.101, 7.389, 20.782], [0.942, 1.291, 5.535], [7.701, 0.554, 7.839], [5.988, 5.991, 8.833], [3.509, 1.893, 8.788], [8.033, 7.674, 11.891], [4.991, 5.905, 15.096], [5.334, 4.642, 11.404], [0.524, 9.231, 5.664], [6.451, 7.375, 12.108], [0.657, -0.286, 16.08], [9.858, 3.114, 13.624], [8.339, 3.732, 8.61], [0.053, 6.646, 14.011], [3.242, 3.494, 8.797], [4.696, 9.592, 7.354], [5.389, 7.23, 6.584], [7.774, 2.646, 6.234], [4.857, 0.524, 6.652], [4.173, 8.086, 7.261], [8.368, 5.631, 10.469], [3.883, 7.493, 8.755], [3.593, 0.827, 5.669], [8.099, 4.084, 10.179], [10.474, 9.429, 12.12], [9.183, 6.665, 11.382], [1.544, 5.079, 7.622], [6.196, 0.616, 5.754], [0.228, 1.418, 11.846], [4.3, 3.529, 11.973], [10.182, 7.407, 10.36], [0.556, 6.672, 5.896], [9.103, 0.264, 10.141], [0.826, 5.648, 14.991], [10.387, 0.167, 6.022], [2.803, 8.039, 6.4], [2.924, 4.26, 7.392], [9.636, 0.231, 11.674], [10.269, 0.291, 7.632], [2.634, 2.2, 22.651], [8.559, 0.366, 22.508], [6.143, 3.905, 23.55], [7.258, 6.004, 16.82], [1.868, 5.652, 24.527], [5.097, 5.65, 22.107], [5.073, 2.178, 22.11], [1.584, 5.66, 20.842], [6.782, 5.694, 18.931], [8.922, 7.716, 16.732], [2.005, 0.224, 16.851], [8.527, 7.427, 22.57], [9.553, 0.403, 24.305], [8.272, 7.292, 18.783], [4.912, 0.444, 20.199], [6.141, 0.405, 23.557], [8.339, 2.153, 24.652], [3.198, 7.403, 24.488], [7.031, 5.657, 22.932], [7.566, 9.1, 20.925], [2.719, 2.191, 18.963], [1.868, 9.149, 24.53], [4.118, 7.369, 22.634], [7.032, 2.154, 22.932], [1.704, 2.329, 20.749], [8.337, 5.647, 24.647], [7.617, 5.689, 20.898], [3.048, 4.125, 16.713], [7.344, 0.306, 18.926], [8.146, 4.122, 18.783], [9.555, 3.903, 24.292], [5.807, 3.561, 16.302], [3.268, 0.351, 18.293], [3.194, 0.401, 24.478], [0.116, 2.145, 23.589], [5.578, 7.396, 19.606], [7.031, 9.155, 22.935], [8.54, 3.852, 22.527], [2.636, 5.668, 22.692], [8.337, 9.149, 24.658], [0.116, 5.65, 23.591], [0.115, 9.149, 23.6], [6.141, 7.405, 23.559], [0.828, 3.898, 25.365], [4.119, 3.932, 22.64], [4.06, 0.425, 22.535], [3.666, 7.34, 18.433], [9.224, 3.875, 20.502], [6.125, -0.077, 16.554], [7.526, 2.126, 20.851], [9.553, 7.403, 24.301], [9.185, 7.376, 20.6], [3.196, 3.905, 24.477], [10.108, 5.674, 20.082], [10.2, 1.746, 20.517], [2.67, 9.116, 22.687], [0.64, 3.471, 16.233], [0.09, 3.41, 18.782], [3.603, 4.128, 18.554], [5.106, 9.135, 21.987], [0.828, 0.403, 25.374], [8.855, 0.337, 20.468], [8.569, 3.148, 16.334], [10.153, 9.334, 20.237], [-0.018, 8.934, 16.837], [1.867, 2.15, 24.525], [0.827, 7.397, 25.372], [9.873, 5.657, 17.182], [1.697, 8.976, 20.809], [0.615, 7.383, 21.448], [7.214, 1.015, 15.069], [3.086, 3.986, 20.752], [0.989, 10.035, 14.506], [6.502, 10.257, 13.539], [5.636, 7.828, 10.762], [8.988, 1.784, 14.718], [6.089, 1.926, 19.399], [10.028, 0.89, 16.101], [4.88, 5.69, 18.068], [3.016, 7.188, 16.609], [2.736, 5.605, 15.469], [2.481, 9.064, 18.974], [5.531, 0.682, 12.167], [2.638, 9.633, 12.43], [3.073, 4.823, 13.729], [5.524, 3.771, 19.404], [0.635, 3.924, 21.422], [7.327, 4.625, 14.312], [3.6, 0.789, 12.097], [2.389, 0.399, 20.949], [9.26, 3.338, 11.044], [9.313, 7.29, 14.84], [6.348, 4.994, 15.62], [9.905, 3.939, 17.235], [5.972, 9.285, 19.703], [8.469, 0.46, 12.868], [5.071, 1.373, 17.697], [7.474, 8.993, 16.543], [4.843, 9.301, 17.934]]}, "run_times": ["melt and quench of 2 cells with the learned potential PET-MAD, 64 runs (171 atoms): 4,347 to 7,940 s each on 4 vCPUs (AMD EPYC).", "r²SCAN relaxation, 126 runs (171 atoms): 133 to 1,594 s each on 16 vCPUs (AMD EPYC, Intel Xeon).", "HSE06 single point, 4 runs (171 atoms): 742 to 1,314 s each on 16 vCPUs (AMD EPYC)."]}